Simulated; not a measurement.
{"property": "formation energy and charge levels of a defect in a 2D semiconductor or insulator", "host": "monolayer MoSe₂ (2H)", "formula": "MoSe2", "defect": "an interstitial of Se inside the layer", "symbol": "Se_i", "series": ["Interstitials in monolayer MoSe₂, with what is put in changing", "Monolayers with Se as an interstitial, with the host changing"], "method": "Plane-wave PAW DFT in our DFT code, on a free-standing monolayer that repeats only in its plane, with no symmetry and no vibrations. r²SCAN+rVV10 made 119 rough relaxations in a cell of 48 sites at one k-point, from different sites, remade bonds, random moves and net spins, and from the lowest neutral shapes among 120 relaxations in the learned potential PET-MAD and in another. r²SCAN+rVV10 relaxed the lowest few at each charge in the main cell of 108 sites at Γ, and HSE06, which has no dispersion here, relaxed the lowest few of those, and each charge's shape at the next. r²SCAN+rVV10 also tried HSE06's lowest. rev-vdW-DF2 relaxed only r²SCAN+rVV10's lowest, or failing that HSE06's. Each of these three functionals has its own lattice, which is held. Forces were brought under 0.025 eV/Å. The charges from −2 to +2 were tried. The screened hybrid is a single point on HSE06's structure. It is r²SCAN with a share of exact exchange that follows the sheet's calculated screening, from 6% at short range to 100% at long range. Spin–orbit coupling is only in the values that name it, which are single points with any moment along the normal. Each listed charge's lowest state in the main cell was tested by our DFT code's search for lower electronic states. A charged cell is corrected to a lone defect by our own form of the dielectric-slab correction (after Komsa and others, Phys. Rev. X 4, 031044), with r²SCAN+rVV10's static polarisabilities and the far atoms' potentials.", "lab_check_and_known_error": "This kind missed its lab check for levels, sites and ionisation energies, and passed it for the type of doping. The levels were measured by tunnelling in Mo and W dichalcogenides on substrates, while these sheets are free, and are themselves uncertain by 0.1 to 0.35 eV. With spin–orbit shifts added, HSE06's one-electron levels missed 21 measured depths by 0.30 eV on average (14% of the gap, against a mark of 10%), mostly by being shallower, and ordered 87% of clearly different pairs rightly. Its charge transition levels missed 12 by 0.29 eV (15%), the screened hybrid's by 0.27 (14%), and both ordered only 55% rightly. HSE06 had the measured type of doping in 24 of 26 cases, and the site, shape or spin in 10 of 14, some of them measured on thicker crystals, and two hosts' ionisation energies missed by 3% on average. Before doubtful measurements were set aside those were 25 of 29, 10 of 15 and, for three hosts, 6%. No formation energy was checked against a measurement. In r²SCAN+rVV10, and mostly in Mo and W dichalcogenides, a cell about twice as large moved formation energies and levels by 0.02 eV on average (under 1% of the mean energy or gap), though a shallow carrier's can move by 0.2. In that functional VASP repeated 49 formation energies to 0.02 eV on average (0.7% of their mean size), and 99 levels to under 0.01 eV (0.3% of the gap). In 59 cases from across this kind, a search with three times the starts found an HSE06 state that was over 0.1 eV lower (4% of a typical gap) at 10 of 195 charges, by up to 0.85 eV, though at none in a Mo or W dichalcogenide.", "definitions": "A defect counts as named while its guests stay near their sites and no other atom leaves its own by most of a bond. Other defects of the same atoms, such as swaps, weren't searched in full. Charge transition levels are thermodynamic, between the lowest shapes and spins found at each charge, and include the weakly screened energy of charging a sheet in vacuum. Of the band gaps, only the screened hybrid's and G₀W₀'s have that energy too, so a level just beyond another method's edge (a negative depth) can be inside a free sheet's gap. The screened hybrid's depths can be a few tenths of an eV too large, as its gap is mostly wider than G₀W₀'s and lacks spin–orbit coupling. A substrate or a dielectric would narrow the gap, and make donors and acceptors shallower. A carrier spreads over the cell if its mean weight on the outer half of the atoms is over 60% of that on all. A charge that is only such a carrier isn't counted, and a method that doesn't hold a charge has no value for its levels. A defect that is positive at mid-gap acts as a donor, and one that is negative as an acceptor, while a neutral one may still be a deep trap. There two charges are given where a level lies within 0.1 eV, and a neutral defect's spread carrier counts as given up. The screening length is 2π times the in-plane polarisability. One-electron levels are Kohn–Sham eigenvalues above that method's valence band, aligned by the far atoms with no charge correction. They're among the ten bands on either side of the last filled one, less those that spread over the cell. Without spin or spin–orbit coupling each holds two electrons. HSE06's solid reservoirs have r²SCAN+rVV10's cells, which are scaled to its own minimum unless they hold layers, chains or molecules. In a limit that is rich in one of the host's elements, the monolayer sets the other's, and no further compound is considered. A method in which the monolayer is unstable against its elements has no such limits. Heights count from the bent sheet, and nearest atoms are in Å from the defect's middle, with z along the normal. Moments are Hirshfeld's. A small v is a vacancy.", "notes": ["In HSE06 and r²SCAN+rVV10 neutral Se_i is metastable, since the same atoms are lower as another defect, which is described at the end. No barrier between them was calculated, and no other neutral value is of that form.", "Se_i(0) has opposed moments in HSE06, which favours them, so it may be a broken-symmetry stand-in for the true spin state. Its largest moment is 0.7 μB there, and 0.6 in r²SCAN+rVV10.", "Se_i(-1) has opposed moments in HSE06, which favours them, so it may be a broken-symmetry stand-in for the true spin state. Its largest moment is 0.7 μB there, and 0.7 in r²SCAN+rVV10.", "Se_i(-1) ended with other moments in rev-vdW-DF2 than it started with.", "In HSE06 the level to the charge -2 lies well inside the conduction band, and isn't listed."], "host_values": {"lattice_constants_Å": {"HSE06": [3.281], "r²SCAN+rVV10": [3.304], "rev-vdW-DF2": [3.304]}, "bonds_in_HSE06_Å": {"Mo–Se": [2.51]}, "band_gap_eV": {"HSE06": 1.98, "screened hybrid": 2.44, "r²SCAN+rVV10": 1.57, "rev-vdW-DF2": 1.49, "r²SCAN+rVV10 with spin–orbit coupling": 1.46, "G₀W₀ from r²SCAN, on HSE06's structure": 2.18}, "valence_band_from_the_vacuum_eV": {"HSE06": -5.72, "screened hybrid": -5.99, "r²SCAN+rVV10": -5.58, "rev-vdW-DF2": -5.53, "r²SCAN+rVV10 with spin–orbit coupling": -5.48}, "static_screening_length_in_r²SCAN+rVV10_Å": 49.5, "carriers_trapped_by_the_perfect_sheet": {"about": "In the same cells and methods, the sheet with no defect was searched for a pair of holes or of electrons that traps itself, from joined atoms and broken bonds, and in HSE06 for a single carrier, from a few distortions. A positive depth means that they are lower trapped than in the band, and a negative one that the state is metastable. No barrier to trapping was calculated, and none of this was checked against a measurement.", "states": [{"carriers": "an electron", "structure_in_HSE06": "No bond is made or broken. The largest moment is 0.53 μB, on Mo.", "transition": "(0/-1)", "below_the_conduction_band_eV": {"HSE06": -0.29, "screened hybrid": -0.07}}]}, "formation_energy_eV_per_formula_unit": {"HSE06": -2.31, "r²SCAN+rVV10": -2.05, "rev-vdW-DF2": -1.85}}, "formation_energy_when_neutral_eV": {"caution": "Some of these results are doubtful; see the notes after them.", "from solid Se (P3_121)": {"HSE06": 5.54, "r²SCAN+rVV10": 5.47, "rev-vdW-DF2": 5.29}, "Mo-rich": {"HSE06": 6.7, "r²SCAN+rVV10": 6.5, "rev-vdW-DF2": 6.21}, "Se-rich": {"HSE06": 5.54, "r²SCAN+rVV10": 5.47, "rev-vdW-DF2": 5.29}, "notes_on_the_results": {"caution": ["At the charge 0 the same atoms were 4.2 eV lower as another defect, in HSE06, which isn't counted."]}}, "energy_released_as_the_free_neutral_atom_joins_the_sheet_eV": {"HSE06": -3.18, "r²SCAN+rVV10": -2.77, "rev-vdW-DF2": -2.47}, "charge_with_the_Fermi_level_at_mid_gap": {"HSE06": "0", "screened hybrid": "0", "r²SCAN+rVV10": "0", "rev-vdW-DF2": "0"}, "charges_stable_within_the_gap": {"HSE06": [1, 0, -1], "screened hybrid": [2, 1, 0, -1]}, "charge_transition_levels": [{"transition": "(+2/+1)", "caution": "Some of these results are doubtful; see the notes after them.", "from_the_vacuum_eV": {"HSE06": -5.81, "screened hybrid": -5.8, "r²SCAN+rVV10": -5.86, "rev-vdW-DF2": -5.87, "r²SCAN+rVV10 with spin–orbit coupling": -5.85}, "above_the_valence_band_eV": {"HSE06": -0.09, "screened hybrid": 0.18, "r²SCAN+rVV10": -0.28, "rev-vdW-DF2": -0.34, "r²SCAN+rVV10 with spin–orbit coupling": -0.37}, "below_the_conduction_band_eV": {"HSE06": 2.06, "screened hybrid": 2.25, "r²SCAN+rVV10": 1.85, "rev-vdW-DF2": 1.83, "r²SCAN+rVV10 with spin–orbit coupling": 1.84}, "notes_on_the_results": {"caution": ["At the charge +1 the same atoms were 1.8 eV lower as another defect, in r²SCAN+rVV10's rough search, which isn't counted."]}}, {"transition": "(+1/0)", "caution": "Some of these results are doubtful; see the notes after them.", "from_the_vacuum_eV": {"HSE06": -5.1, "screened hybrid": -5.05, "r²SCAN+rVV10": -5.04, "rev-vdW-DF2": -5.05, "r²SCAN+rVV10 with spin–orbit coupling": -5.04}, "above_the_valence_band_eV": {"HSE06": 0.62, "screened hybrid": 0.93, "r²SCAN+rVV10": 0.54, "rev-vdW-DF2": 0.48, "r²SCAN+rVV10 with spin–orbit coupling": 0.44}, "below_the_conduction_band_eV": {"HSE06": 1.35, "screened hybrid": 1.5, "r²SCAN+rVV10": 1.04, "rev-vdW-DF2": 1.01, "r²SCAN+rVV10 with spin–orbit coupling": 1.02}, "notes_on_the_results": {"caution": ["At the charge +1 the same atoms were 1.8 eV lower as another defect, in r²SCAN+rVV10's rough search, which isn't counted. At the charge 0 the same atoms were 4.2 eV lower as another defect, in HSE06, which isn't counted."]}}, {"transition": "(0/-1)", "caution": "Some of these results are doubtful; see the notes after them.", "from_the_vacuum_eV": {"HSE06": -4.0, "screened hybrid": -3.95, "r²SCAN+rVV10": -3.98, "rev-vdW-DF2": -3.96, "r²SCAN+rVV10 with spin–orbit coupling": -3.98}, "above_the_valence_band_eV": {"HSE06": 1.72, "screened hybrid": 2.04, "r²SCAN+rVV10": 1.6, "rev-vdW-DF2": 1.58, "r²SCAN+rVV10 with spin–orbit coupling": 1.5}, "below_the_conduction_band_eV": {"HSE06": 0.25, "screened hybrid": 0.4, "r²SCAN+rVV10": -0.03, "rev-vdW-DF2": -0.08, "r²SCAN+rVV10 with spin–orbit coupling": -0.04}, "notes_on_the_results": {"caution": ["At the charge 0 the same atoms were 4.2 eV lower as another defect, in HSE06, which isn't counted. At the charge -1 the same atoms were 2.8 eV lower as another defect, in HSE06, which isn't counted."]}}], "agreement_of_the_methods": "HSE06, r²SCAN+rVV10 and rev-vdW-DF2 agree on the sign of the formation energy from the elements, and span 0.25 eV, or 5% of the largest. HSE06, screened hybrid, r²SCAN+rVV10 and rev-vdW-DF2 agree on its charge at mid-gap. From the vacuum, the 4 functionals' (+2/+1) levels span 0.07 eV, or 4% of HSE06's gap. From the vacuum, the 4 functionals' (+1/0) levels span 0.06 eV, or 3% of HSE06's gap. From the vacuum, the 4 functionals' (0/-1) levels span 0.05 eV, or 3% of HSE06's gap.", "states": [{"charge": 2, "method": "HSE06", "net_spin_μB": 0, "structure": "One Mo lies in the sheet's middle plane, in a hollow, with 7 Se at 2.52 (×5) and 2.66 (×2) Å and 2 Mo at 2.52 Å. One Se lies 1.01 Å sideways from a site of Mo, with 2 Se at 2.41 Å and 3 Mo at 2.49 (×2) and 2.51 Å. From it, that site's other neighbours are 4 Se at 3.24 Å.", "Bader_charges_e": ["Mo +1.00", "Se -0.19"], "one_electron_levels_in_the_gap_eV": {"HSE06": ["1.05: empty, 64% on Mo, 36% on Se", "1.56: empty, 67% on Mo, 33% on Se", "1.69 (×2): empty, 68% on Mo, 32% on Se", "1.78: empty, 57% on Mo, 43% on Se"], "r²SCAN+rVV10 with spin–orbit coupling": ["0.60 (×2): empty", "1.04 (×2): empty", "1.12 (×2): empty", "1.21 (×2): empty", "1.27 (×2): empty", "1.41 (×2): empty"]}, "charge_correction_eV": 2.87, "nearest_atoms": ["Mo -1.09 0.63 0.00", "Se 1.09 -0.63 0.00", "Se 2.23 -1.29 -2.01", "Se 2.23 -1.29 2.01", "Mo 1.98 -2.96 0.00", "Mo 3.55 -0.24 0.00", "Mo -1.38 3.13 0.00", "Mo -3.40 -0.37 0.00", "Se 0.21 2.01 1.67", "Se 0.21 2.01 -1.67", "Se -1.63 -1.19 1.67", "Se -1.63 -1.19 -1.67", "Se -2.95 1.70 1.57", "Se -2.95 1.70 -1.57", "Mo -1.55 -3.08 0.00", "Mo 1.89 2.88 0.00", "Se 3.47 1.78 -1.62", "Se 3.47 1.78 1.61", "Se 0.19 -3.89 -1.62", "Se 0.19 -3.89 1.61"]}, {"charge": 1, "method": "HSE06", "net_spin_μB": 1, "structure": "One Mo lies in the sheet's middle plane, in a hollow, with 7 Se at 2.51 (×3), 2.53 (×2) and 2.67 (×2) Å and 2 Mo at 2.52 Å. One Se lies 1.02 Å sideways from a site of Mo, with 2 Se at 2.42 Å and 3 Mo at 2.49 (×2) and 2.51 Å. From it, that site's other neighbours are 4 Se at 3.25 Å.", "largest_moments_μB": ["Mo 0.67", "Mo 0.06", "Mo 0.06"], "Bader_charges_e": ["Mo +1.01", "Se -0.18"], "one_electron_levels_in_the_gap_eV": {"HSE06": ["0.58: up, filled, 62% on Mo, 38% on Se", "1.37: up, empty, 67% on Mo, 33% on Se", "1.72: up, empty, 78% on Mo, 22% on Se", "1.77: up, empty, 55% on Mo, 44% on Se", "1.83: up, empty, 56% on Mo, 43% on Se", "1.28: down, empty, 65% on Mo, 35% on Se", "1.75: down, empty, 77% on Mo, 23% on Se", "1.79: down, empty, 56% on Mo, 44% on Se", "1.84: down, empty, 58% on Mo, 42% on Se", "1.95: down, empty, 61% on Mo, 39% on Se"], "r²SCAN+rVV10 with spin–orbit coupling": ["0.52: filled", "0.88: empty", "0.95: empty", "1.22 (×3): empty", "1.28: empty", "1.33 (×2): empty", "1.36: empty"]}, "charge_correction_eV": 0.73, "nearest_atoms": ["Mo -1.09 0.62 0.00", "Se 1.09 -0.62 0.00", "Se 2.23 -1.32 2.03", "Se 2.23 -1.32 -2.02", "Mo 3.56 -0.29 0.00", "Mo 1.96 -2.96 0.00", "Se 0.20 2.01 1.66", "Se 0.20 2.01 -1.66", "Mo -3.40 -0.37 0.00", "Mo -1.39 3.13 0.00", "Se -1.64 -1.19 1.67", "Se -1.64 -1.19 -1.67", "Se -2.96 1.70 1.57", "Se -2.96 1.70 -1.57", "Mo -1.55 -3.08 0.00", "Mo 1.87 2.92 0.00", "Se 3.45 1.73 1.60", "Se 3.45 1.73 -1.60", "Se 0.19 -3.90 1.62", "Se 0.19 -3.90 -1.62"]}, {"charge": 0, "method": "HSE06", "net_spin_μB": 0, "structure": "One Mo lies in the sheet's middle plane, in a hollow, with 7 Se at 2.52 (×5) and 2.67 (×2) Å and 2 Mo at 2.52 Å. One Se lies 1.03 Å sideways from a site of Mo, with 2 Se at 2.44 Å and 3 Mo at 2.50 Å. From it, that site's other neighbours are 4 Se at 3.25 Å.", "largest_moments_μB": ["Mo -0.73", "Mo 0.73"], "Bader_charges_e": ["Mo +1.01", "Se -0.18"], "one_electron_levels_in_the_gap_eV": {"HSE06": ["0.61: up, filled, 61% on Mo, 39% on Se", "1.72: up, empty, 75% on Mo, 25% on Se", "1.88 (×2): up, empty, 59% on Mo, 41% on Se", "1.97: up, empty, 62% on Mo, 38% on Se", "0.61: down, filled, 61% on Mo, 39% on Se", "1.72: down, empty, 75% on Mo, 25% on Se", "1.88 (×2): down, empty, 59% on Mo, 41% on Se", "1.97: down, empty, 62% on Mo, 38% on Se"], "r²SCAN+rVV10 with spin–orbit coupling": ["0.64 (×2): filled", "1.27 (×2): empty", "1.31 (×2): empty", "1.39 (×2): empty", "1.44 (×2): empty"]}, "nearest_atoms": ["Mo -1.09 0.63 0.00", "Se 1.09 -0.63 -0.01", "Se 2.26 -1.31 -2.03", "Se 2.26 -1.30 2.03", "Mo 3.56 -0.27 0.00", "Mo 2.01 -2.95 0.00", "Se 0.20 2.02 1.65", "Se 0.20 2.02 -1.66", "Se -1.65 -1.18 1.65", "Se -1.65 -1.18 -1.66", "Mo -1.40 3.13 0.00", "Mo -3.41 -0.36 0.00", "Se -2.96 1.71 -1.57", "Se -2.96 1.71 1.57", "Mo -1.62 -3.09 0.00", "Mo 1.87 2.95 0.00", "Se 3.44 1.75 -1.60", "Se 0.21 -3.85 -1.60", "Se 3.44 1.75 1.60", "Se 0.21 -3.85 1.60"], "next_states_found": [{"higher_by_eV": {"HSE06": 0.05}, "net_spin_μB": 2, "structure": "One Mo lies in the sheet's middle plane, in a hollow, with 7 Se at 2.52 (×5) and 2.67 (×2) Å and 2 Mo at 2.52 Å. One Se lies 1.04 Å sideways from a site of Mo, with 2 Se at 2.44 Å and 3 Mo at 2.49 (×2) and 2.51 Å. From it, that site's other neighbours are 4 Se at 3.24 Å."}]}, {"charge": -1, "method": "HSE06", "net_spin_μB": 1, "structure": "One Mo lies in the sheet's middle plane, in a hollow, with 7 Se at 2.52 (×5) and 2.64 (×2) Å and 2 Mo at 2.55 Å. One Se lies 1.03 Å sideways from a site of Mo, with 2 Se at 2.44 Å and 3 Mo at 2.50 Å. From it, that site's other neighbours are 4 Se at 3.25 Å.", "largest_moments_μB": ["Mo 0.74", "Mo 0.74", "Mo -0.60", "Mo -0.10", "Mo -0.05", "Mo -0.05"], "Bader_charges_e": ["Mo +1.00", "Se -0.17"], "one_electron_levels_in_the_gap_eV": {"HSE06": ["0.56: up, filled, 58% on Mo, 42% on Se", "0.71: up, filled, 67% on Mo, 33% on Se", "1.87: up, empty, 58% on Mo, 42% on Se", "1.05: down, filled, 75% on Mo, 25% on Se", "1.83: down, empty, 76% on Mo, 24% on Se", "1.90: down, empty, 51% on Mo, 49% on Se", "1.97: down, empty, 53% on Mo, 47% on Se"], "r²SCAN+rVV10 with spin–orbit coupling": ["0.63: filled", "0.68: filled", "1.11: filled", "1.37 (×3): empty", "1.45 (×3): empty"]}, "charge_correction_eV": 0.69, "nearest_atoms": ["Mo -1.08 0.63 0.00", "Se 1.08 -0.63 0.00", "Se 2.26 -1.30 -2.03", "Se 2.26 -1.30 2.03", "Mo 2.02 -2.94 0.00", "Mo 3.56 -0.28 0.00", "Se -1.66 -1.20 1.64", "Se 0.21 2.04 1.64", "Se 0.21 2.04 -1.64", "Se -1.66 -1.20 -1.64", "Mo -3.43 -0.36 0.00", "Mo -1.40 3.15 0.00", "Se -2.93 1.69 1.56", "Se -2.93 1.69 -1.56", "Mo 1.88 2.99 0.00", "Mo -1.65 -3.12 0.00", "Se 0.21 -3.85 1.59", "Se 0.21 -3.85 -1.59", "Se 3.44 1.75 1.59", "Se 3.44 1.75 -1.59"], "next_states_found": [{"higher_by_eV": {"HSE06": 0.57}, "net_spin_μB": 3, "structure": "One Se lies 0.99 Å from the sheet's middle plane, in a hollow, with 3 Mo at 2.42 and 2.52 (×2) Å and 3 Se at 2.52 (×2) and 2.73 Å. Of the host's atoms, these have drawn apart: Mo–Se from 2.51 to 3.73 Å (×2). The sheet bends by 0.2 Å across the cell."}]}], "lowest_neutral_shapes_of_the_search": [{"method": "r²SCAN+rVV10, roughly, in the small cell", "above_the_lowest_eV": 0.0, "net_spin_μB": 0, "structure": "One Mo lies in the sheet's middle plane, in a hollow, with 7 Se at 2.49, 2.53 (×4) and 2.68 (×2) Å and 2 Mo at 2.51 Å. One Se lies 0.98 Å sideways from a site of Mo, with 2 Se at 2.46 Å and 3 Mo at 2.50 (×2) and 2.51 Å. From it, that site's other neighbours are 4 Se at 3.20 (×2) and 3.23 (×2) Å."}, {"method": "r²SCAN+rVV10, roughly, in the small cell", "above_the_lowest_eV": 0.45, "net_spin_μB": 0, "structure": "One Mo lies in the sheet's middle plane, in a hollow, with 7 Se at 2.48, 2.50 (×2), 2.58 (×2) and 2.69 (×2) Å and 3 Mo at 2.50 (×2) and 3.67 Å. One Se lies 1.27 Å sideways from a site of Mo, with 3 Mo at 2.43, 2.48 and 2.58 Å and 4 Se at 2.50 (×2) and 2.80 (×2) Å. From it, that site's other neighbours are 2 Se at 3.66 Å."}, {"method": "r²SCAN+rVV10, roughly, in the small cell", "above_the_lowest_eV": 0.82, "net_spin_μB": 0, "structure": "One Mo lies 0.70 Å along the normal and 0.94 Å sideways from a site of Mo, with 6 Se at 2.40, 2.44, 2.49 (×2) and 2.81 (×2) Å and 3 Mo at 2.70, 2.90 and 3.31 Å. From it, that site's other neighbours are 2 Se at 3.60 and 4.16 Å. One Se lies 0.56 Å along the normal and 1.34 Å sideways from a site of Mo, with 3 Se at 2.39, 2.57 and 2.80 Å and 3 Mo at 2.44 and 2.50 (×2) Å. The sheet bends by 0.1 Å across the cell."}, {"method": "r²SCAN+rVV10, roughly, in the small cell", "above_the_lowest_eV": 0.91, "net_spin_μB": 0, "structure": "One Se lies 1.15 Å from the sheet's middle plane, in a hollow, with 3 Mo at 2.44 Å and 3 Se at 2.48 Å. The sheet bends by 0.2 Å across the cell."}], "the_same_neutral_atoms_as_another_defect": {"lower_by_eV": {"HSE06": 4.23, "r²SCAN+rVV10": 4.17}, "method": "HSE06", "net_spin_μB": 0, "structure": "One Se lies 2.16 Å beyond the sheet's outer plane of atoms, in line with a site of Se along the normal, with 1 Se at 2.23 Å."}, "run_times": ["r²SCAN+rVV10 single point in our DFT code (48 atoms): 16 s on 4 vCPUs (AMD EPYC).", "r²SCAN+rVV10 rough relaxations of the search, up to eight in turn, in our DFT code, 21 runs (49 atoms): 51 to 2,647 s each on 4 vCPUs (AMD EPYC, Intel Xeon).", "relaxations with a learned potential, and not DFT (49 atoms): 13 s on one shared H100.", "relaxations with the learned potential PET-MAD, and not DFT (49 atoms): 88 s on 16 vCPUs (Intel Xeon).", "r²SCAN+rVV10 single point in our DFT code, 7 runs (108 to 109 atoms): 30 to 250 s each on 16 vCPUs (AMD EPYC, Intel Xeon).", "r²SCAN+rVV10 relaxation in our DFT code, 12 runs (109 atoms): 48 to 229 s each on 16 vCPUs (AMD EPYC).", "HSE06 single point in our DFT code (108 atoms): 18 s on one H200.", "HSE06 relaxation in our DFT code, 4 runs (109 atoms): 13 to 79 s each on one H200.", "HSE06 relaxation in our DFT code, 7 runs (109 atoms): 139 to 828 s each on 16 vCPUs (AMD EPYC).", "r²SCAN+rVV10 search for a lower electronic state in our DFT code, 7 runs (109 atoms): 240 to 833 s each on 16 vCPUs (AMD EPYC).", "HSE06 search for a lower electronic state in our DFT code (109 atoms): 1,453 s on 16 vCPUs (AMD EPYC).", "HSE06 search for a lower electronic state in our DFT code, 3 runs (109 atoms): 43 to 48 s each on one H200.", "screened hybrid single point in our DFT code (108 atoms): 23 s on one H200.", "screened hybrid single point with a search for a lower electronic state in our DFT code, 4 runs (109 atoms): 42 to 116 s each on one H200.", "rev-vdW-DF2 single point in our DFT code (108 atoms): 30 s on 16 vCPUs (AMD EPYC).", "rev-vdW-DF2 relaxation with a search for a lower electronic state in our DFT code, 5 runs (109 atoms): 51 to 275 s each on 16 vCPUs (AMD EPYC).", "r²SCAN+rVV10 spin–orbit single point in our DFT code (108 atoms): 14 s on one H200.", "r²SCAN+rVV10 spin–orbit single point with a search for a lower electronic state in our DFT code, 3 runs (109 atoms): 23 to 48 s each on one H100.", "HSE06 search for a lower electronic state in our DFT code, 3 runs (109 atoms): 44 to 181 s each on one H100.", "r²SCAN+rVV10 spin–orbit single point with a search for a lower electronic state in our DFT code, 2 runs (109 atoms): 38 to 46 s each on one H200.", "screened hybrid single point with a search for a lower electronic state in our DFT code (109 atoms): 144 s on one H100."]}